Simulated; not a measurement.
{"formula": "Lu5GaS9", "space_group": "P-1", "property": "point defect", "of": {"defect": "Mg on Ga's site"}, "method": {"name": "DD-RSH-CAM supercell at one k-point, with the atoms held where r²SCAN left them after a search in PBEsol, and corrected for its size", "program": "VASP 6.6.1, with our DFT code for the band gap and the permittivities, and pydefect 0.10.1 for the correction", "known_error": "Four deep acceptors' levels were 0.4 to 1.2 eV deeper than measured."}, "notes": ["Charges from +3 to −1 were calculated, in a supercell of 60 atoms whose images lie 11.4 Å apart. There, at one mean-value k-point, away from Γ, VASP relaxed 20 defect structures with PBEsol, and then, with r²SCAN, the best at each charge that the defect held. A relaxation stops, often at its first step in the second functional, once it is predicted to gain under 4 meV more in the first or 8 meV in the second, and that gain is counted. One that runs out of steps may have up to 50 meV left. The size correction (after Kumagai and Oba) uses a static permittivity of 12.2 to 13.5 by axis.", "The remaining notes are on the crystal's structure and ground state.", "The gap in r²SCAN is typically 20 to 30% too narrow, by our tests."], "values": {"host_band_gap_eV": 3.3, "stable_charges": [3, 1, -1], "transition_levels": [{"charges": "+3/+1", "above_valence_band_eV": 0.82, "below_conduction_band_eV": 2.49}, {"charges": "+1/-1", "above_valence_band_eV": 0.84, "below_conduction_band_eV": 2.46}]}, "structure": {"cell": {"a": 7.745, "b": 10.045, "c": 10.147, "alpha": 106.29, "beta": 100.27, "gamma": 101.86}, "sites": [["Lu", "2i", 0.0358, 0.1891, 0.4565], ["Lu", "2i", 0.1375, 0.8537, 0.2227], ["Lu", "2i", 0.2486, 0.4896, 0.0101], ["Lu", "2i", 0.3097, 0.8218, 0.8782], ["Lu", "2i", 0.361, 0.1575, 0.7668], ["Ga", "2i", 0.3772, 0.5978, 0.4747], ["S", "2i", 0.0484, 0.6678, 0.9572], ["S", "2i", 0.0869, 0.9819, 0.8147], ["S", "2i", 0.1396, 0.3217, 0.7359], ["S", "2i", 0.1884, 0.6634, 0.6097], ["S", "2i", 0.2324, 0.0038, 0.4942], ["S", "2i", 0.3258, 0.3508, 0.3996], ["S", "2i", 0.3493, 0.6766, 0.2794], ["S", "2i", 0.418, 0.9923, 0.1545], ["S", "2i", 0.4801, 0.3338, 0.0393]], "relaxed_in": "r²SCAN", "starting_structure": "a measured one from the Crystallography Open Database"}, "ground_state": {"method": "r²SCAN", "program": "our DFT code", "energy_above_hull_meV_per_atom": 0, "magnetic_order": "none"}, "notes_on_the_results": {"notes": ["VASP then ran DD-RSH-CAM on six of the defect's structures and on the perfect cell, with the atoms held. Those are the states that were stable in r²SCAN or might become so, and the hybrid hasn't tested any other charge. The valence-band top is the perfect cell's highest level, moved by r²SCAN's step from its k-point to the true top, and the gap of 3.3 eV is DD-RSH-CAM's by our DFT code. DD-RSH-CAM's share of exact exchange falls from 100% at short range to 18% at long range, which is the inverse of the crystal's electronic permittivity, and is half way between at 0.4 Å.", "As the Fermi level rises through the gap, the defect's charge goes from +3 to +1, then −1. (+3/+1) lies 0.82 eV above the valence-band top and 2.49 eV below the conduction-band bottom. It takes more than one electron at once (negative U), and there the charge +2 lies 0.13 eV higher. (+1/−1) lies 0.84 eV above the valence-band top and 2.46 eV below the conduction-band bottom. It takes more than one electron at once (negative U), and there the charge 0 lies 0.22 eV higher.", "Counting from the valence-band top, the study from r²SCAN's energies, in HSE06's gap of 2.8 eV, has (+3/0) at 0.32 eV; (0/−1) at 0.64 eV. That puts (+3/0) 2.43 eV and (0/−1) 2.12 eV below HSE06's conduction-band bottom. That study's energy at a charge of 0 isn't plain r²SCAN's, whose self-interaction tends to spread a carrier. The trapped hole's energy is taken from its orbital, as calculated in the same structure without that carrier.", "At a charge of −1, it has 4 S at 2.38 to 2.45 Å, where Ga had 4 S at 2.25 to 2.32 Å. At a charge of +1, it has 4 S at 2.42 to 2.77 Å, where Ga had 4 S at 2.25 to 2.32 Å (of which 1 S is now 3.55 Å away), and lies 1.6 Å off the site, and one S atom has moved 1.3 Å towards the defect's site, and two S have formed a bond of 2.09 Å. At a charge of +3, it has 5 S at 2.44 to 2.83 Å, where Ga had 4 S at 2.25 to 2.32 Å (of which 1 S is now 4.10 Å away), and lies 2.2 Å off the site, and one S atom has moved 2.2 Å towards the defect's site, and two S have formed a bond of 2.01 Å.", "With self-interaction taken out, the study in r²SCAN traps a hole 0.64 eV from the valence-band top, at a charge of 0. Methods can differ by half an eV or more on such a carrier, even on one structure.", "At a charge of +3 it has moved so far that it is really an interstitial beside a vacancy. This Mg has no valence electron left to give once the defect's charge is −1, so at +1 and +3 the further holes are on the host's atoms. Only the nearest neighbours are listed, so longer bonds may be left out."]}, "run_times": {"this_property": ["Our DFT code, r²SCAN DFPT permittivity and Born charges with their ground state (30 atoms, 36 k-points, further k-points of its own for the field's response): 4.8 min on 16 vCPUs (Intel Xeon).", "Our DFT code, RPA@r²SCAN dielectric matrix at one q-point with its ground state (30 atoms, 1 k-point, 2,994 empty bands, 100 eV screening cutoff): 3.0 min on 16 vCPUs (Intel Xeon).", "Our DFT code, DD-RSH-CAM single point (30 atoms, 12 k-points): 4.6 min on 32 vCPUs (Intel Xeon).", "Our DFT code, r²SCAN single point (30 atoms, 12 k-points): 46 s on 4 vCPUs (Intel Xeon).", "Our DFT code, HSE06 single point (30 atoms, 12 k-points): 3.4 min on 32 vCPUs (Intel Xeon).", "Our DFT code, r²SCAN single point with band energies (30 atoms, 36 k-points, bands at 4 k-points): 12 s on 16 vCPUs (AMD EPYC).", "Our DFT code, r²SCAN DFPT Γ-point phonons, permittivity and Born charges with their ground state (30 atoms, 36 k-points, further k-points of its own for the field's response): 5.4 min on 16 vCPUs (AMD EPYC).", "pydefect, finite-size charge corrections, 30 runs: 2 to 4 s each on 4 vCPUs, summing to 71 s.", "Its runs, timed or not, include those on the perfect crystal, and the semilocal search for the defect's structures."]}}